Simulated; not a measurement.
{"formula": "Sr2CaS3", "space_group": "Immm", "property": "infrared spectrum", "method": {"name": "r²SCAN+rVV10, from the harmonic vibrations at Γ and the Born charges, with the response to a field in r²SCAN", "program": "dft", "known_error": "In our tests of r²SCAN on 200 measured infrared and Raman lines of 41 crystals, half of the frequencies were within 1.6% and nine in ten within 7%, soft ones worst, but no intensity was compared with a measurement."}, "notes": ["By symmetry, the optical modes are 2Ag + 2B2g + 2B3g, seen in Raman spectra alone; and 3B1u + 3B2u + 3B3u, seen in infrared spectra alone.", "Only a few kinds of bond are examined in naming a mode's motion, so it may also stretch others.", "The lines are at their harmonic, transverse frequencies. Stability away from Γ wasn't calculated. Intensities are areas, averaged over directions and for a mole of the formula as it's written. A relative one has the largest as 100, and is null where symmetry forbids the line. Brackets give the direction of the field that is absorbed. Only the main shares of the kinetic energy are given.", "The remaining notes are on the crystal's structure and ground state.", "The gap in r²SCAN+rVV10 is typically 20 to 30% too narrow, by our tests."], "caution": "Some of these results are doubtful; see the notes after them.", "values": {"infrared_active_lines": 9, "strongest_line_cm-1": 200, "its_intensity_km_per_mol": 529, "total_intensity_km_per_mol": 2281, "highest_polar_longitudinal_frequency_cm-1": 317, "lines": [{"frequency_cm-1": 111, "symmetry": "B2g", "relative_intensity": null, "raman_active": true, "kinetic_energy": "Sr 94%"}, {"frequency_cm-1": 120, "symmetry": "B3g", "relative_intensity": null, "raman_active": true, "kinetic_energy": "Sr 87%"}, {"frequency_cm-1": 132, "symmetry": "B3u (∥ a)", "relative_intensity": 4, "raman_active": false, "kinetic_energy": "Ca 51%, Sr 31%, S 18%"}, {"frequency_cm-1": 145, "symmetry": "B2u (∥ b)", "relative_intensity": 0, "raman_active": false, "kinetic_energy": "Ca 56%, Sr 26%, S 18%"}, {"frequency_cm-1": 151, "symmetry": "Ag", "relative_intensity": null, "raman_active": true, "kinetic_energy": "Sr 98%"}, {"frequency_cm-1": 171, "symmetry": "B2u (∥ b)", "relative_intensity": 88, "raman_active": false, "kinetic_energy": "S 66%, Ca 31%", "motion": "stretches Ca–S"}, {"frequency_cm-1": 176, "symmetry": "B1u (∥ c)", "relative_intensity": 46, "raman_active": false, "kinetic_energy": "S 42%, Sr 40%, Ca 18%", "motion": "stretches Sr–S"}, {"frequency_cm-1": 188, "symmetry": "B2g", "relative_intensity": null, "raman_active": true, "kinetic_energy": "S 94%"}, {"frequency_cm-1": 200, "symmetry": "B3u (∥ a)", "relative_intensity": 100, "raman_active": false, "kinetic_energy": "S 61%, Ca 36%", "motion": "stretches Ca–S"}, {"frequency_cm-1": 218, "symmetry": "B1u (∥ c)", "relative_intensity": 88, "raman_active": false, "kinetic_energy": "Ca 69%, S 31%", "motion": "stretches Ca–S"}, {"frequency_cm-1": 221, "symmetry": "B3u (∥ a)", "relative_intensity": 42, "raman_active": false, "kinetic_energy": "S 90%", "motion": "stretches Sr–S"}, {"frequency_cm-1": 232, "symmetry": "B2u (∥ b)", "relative_intensity": 54, "raman_active": false, "kinetic_energy": "S 85%", "motion": "stretches Sr–S"}, {"frequency_cm-1": 232, "symmetry": "Ag", "relative_intensity": null, "raman_active": true, "kinetic_energy": "S 98%"}, {"frequency_cm-1": 238, "symmetry": "B3g", "relative_intensity": null, "raman_active": true, "kinetic_energy": "S 87%", "motion": "stretches Sr–S"}, {"frequency_cm-1": 244, "symmetry": "B1u (∥ c)", "relative_intensity": 9, "raman_active": false, "kinetic_energy": "S 97%", "motion": "stretches Sr–S"}]}, "structure": {"cell": {"a": 4.169, "b": 5.921, "c": 12.529}, "sites": [["Sr", "4i", 0, 0, 0.3328], ["Ca", "2a", 0, 0, 0], ["S", "2d", 0.5, 0, 0.5], ["S", "4j", 0.5, 0, 0.1589]], "relaxed_in": "r²SCAN+rVV10", "starting_structure": "a calculated one from the Alexandria database"}, "ground_state": {"method": "r²SCAN+rVV10", "program": "dft", "energy_above_hull_meV_per_atom": 17, "magnetic_order": "none"}, "notes_on_the_results": {"notes": ["The second strongest line, at 171 cm⁻¹, is 88% as strong as the strongest, so a small error could make them change places.", "The Born charges, as means over directions and each element's atoms, are 2.36 for Sr, 2.33 for Ca and −2.35 for S.", "The remaining notes are on the crystal's structure and ground state.", "Another structure of this formula, one from OQMD in space group P-3m1, lies 5 meV per atom below the crystal."]}, "run_times": {"this_property": ["r²SCAN+rVV10 finite-difference Γ-point phonons with their ground state (6 atoms, 64 k-points): 17 s on 16 vCPUs (Intel Xeon).", "r²SCAN DFPT permittivity and Born charges with their ground state (6 atoms, 64 k-points, further k-points of its own for the field's response): 28 s on 4 vCPUs (Intel Xeon).", "Together these used 6.4 vCPU-minutes."]}}